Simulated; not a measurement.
{"formula": "AgGaS2", "space_group": "I-42d", "property": "point defect", "of": {"defect": "interstitial Ag"}, "method": {"name": "HSE06 supercell at one k-point, with the atoms held where r²SCAN left them after a search in PBEsol, and corrected for its size", "program": "VASP 6.6.1, with our DFT code for the band gap and the permittivities, and pydefect 0.10.1 for the correction", "known_error": "This sort of defect wasn't checked systematically, but donors' levels deeper than 0.1 eV were 0.3 eV from measured ones on average, and anion vacancies' 0.5 eV."}, "notes": ["Charges from +3 to −1 were calculated, in a supercell of 48 atoms whose images lie 10.5 Å apart. There, at one mean-value k-point, away from Γ, VASP relaxed nine defect structures with PBEsol, and then, with r²SCAN, the best at each charge that the defect held. A relaxation stops, often at its first step in the second functional, once it is predicted to gain under 4 meV more in the first or 8 meV in the second, and that gain is counted. One that runs out of steps may have up to 50 meV left. The size correction (after Kumagai and Oba) uses a static permittivity of 9.0 to 9.1 by axis.", "Where Ag has a partly filled d or f shell, its levels are less sure, since its structures and spins are r²SCAN's, and a hybrid too can misplace such a shell.", "Only its likeliest places were calculated, so a lower one may have been missed. Only the nearest neighbours are listed, so longer bonds may be left out.", "A shallow level's depth isn't the hybrid's own, since the model takes its mass and permittivity from the study in r²SCAN.", "The remaining notes are on the crystal's structure and ground state.", "r²SCAN puts Cu's and Ag's filled d levels too high, so such a compound's gap is typically 0.6 to 1.1 eV too narrow, and can close."], "structure": {"cell": {"a": 5.756, "c": 10.391}, "sites": [["Ag", "4a", 0, 0, 0], ["Ga", "4b", 0, 0, 0.5], ["S", "8d", 0.2893, 0.25, 0.125]], "relaxed_in": "r²SCAN", "starting_structure": "a measured one from the Crystallography Open Database"}, "values": {"host_band_gap_eV": 2.25, "stable_charges": [1, 0], "transition_levels": [{"charges": "+1/0", "above_valence_band_eV": 2.22, "below_conduction_band_eV": 0.03, "kind": "shallow donor"}]}, "ground_state": {"method": "r²SCAN", "program": "our DFT code", "energy_above_hull_meV_per_atom": 0, "magnetic_order": "none"}, "notes_on_the_results": {"notes": ["VASP then ran HSE06 on two of the defect's structures and on the perfect cell, with the atoms held. Those are the states that were stable in r²SCAN or might become so, and the hybrid hasn't tested any other charge. The valence-band top is the perfect cell's highest level, moved by r²SCAN's step from its k-point to the true top, and the gap of 2.2 eV is HSE06's by our DFT code.", "As the Fermi level rises through the gap, the defect's charge goes from +1 to 0. (+1/0) is shallow: no deeper state of its electron was found, and a hydrogen-like model with a calculated band mass of 0.19 free-electron masses binds it by roughly 0.032 eV. No negative state was found to be stable in the gap.", "Counting from the valence-band top, the study from r²SCAN's energies, in the same gap, has (+1/0) shallow, about 0.032 eV from the conduction-band bottom by a hydrogen-like model.", "At a charge of +1, it has 4 S at 2.55 to 2.99 Å, 2 Ag at 2.69 Å and 2 Ga at 2.93 Å, and one Ag atom has moved 1.1 Å away from it."]}, "run_times": {"this_property": ["Our DFT code, r²SCAN single point (8 atoms, 75 k-points): 6 s on 4 vCPUs (AMD EPYC).", "Our DFT code, HSE06 single point with band energies (8 atoms, 75 k-points, bands at 1 k-point): 32 s on 16 vCPUs (AMD EPYC).", "Our DFT code, r²SCAN single point with band energies (8 atoms, 5×5×5 k-mesh, bands at 4 k-points): 8 s on 4 vCPUs (AMD EPYC).", "Our DFT code, r²SCAN DFPT Γ-point phonons, permittivity and Born charges with their ground state (8 atoms, 5×5×5 k-mesh, further k-points of its own for the field's response): 34 s on 16 vCPUs (AMD EPYC).", "pydefect, finite-size charge corrections, 13 runs: 2 to 3 s each on 4 vCPUs, summing to 30 s.", "Its runs, timed or not, include those on the perfect crystal, and the semilocal search for the defect's structures."]}}